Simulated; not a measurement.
{"formula": "TaO(PO4)", "space_group": "Pnma", "property": "core-level shift in X-ray photoemission", "of": {"line": "Ta 4f", "reference": "tantalum, in space group 229"}, "method": {"name": "r²SCAN without spin–orbit coupling, with a core electron taken out of one atom in a supercell of 56 atoms, and the valence electrons relaxed (ΔSCF). Our own script subtracts the reference crystal's result", "program": "VASP 6.6.1, with our DFT code and pydefect 0.10.1 for a charged supercell's images", "known_error": "In our tests on 16 lines of oxides with a gap, 11 shifts were 0.4 to 1.5 eV above the measured ones, by 1.1 on average, and the others, which were Ti's and those of the narrow-gap Bi₂O₂Se, were up to 0.8 below them."}, "notes": ["The hole leaves the supercell charged. The screening part includes a correction of +0.62 eV for its periodic images, with the electrons' permittivity of 3.3 to 3.6 that our DFT code gives in r²SCAN.", "Counted from the valence band's top, as the known error's measurements of such crystals are too, a shift tells as much of that top as of the atom's charge. Counted from the Fermi level, as most spectra are, the line would lie higher by up to that top's real distance from the conduction band. The top is r²SCAN's, whose error differs between kinds of state, so a small shift between two crystals with unlike tops may be the functional's.", "A positive shift is a higher binding energy than the reference's. The initial-state part is from the level's depth in the ground state, and the screening part is positive where the hole is screened less well than in the reference. Satellites, vibrations and surfaces are left out.", "The level's depth is from the crystal's own cell, and the screening part from two runs of the supercell with the same settings, with the hole and without. There the hole's atom is a species of its own, and the others may have softer PAW files.", "The reference was calculated at its measured structure.", "The remaining notes are on the crystal's structure and ground state.", "In a wide-gap oxide of Ti, V, Nb, Ta, Mo or W, the gap in r²SCAN is typically 0 to 15% below the measured edge of absorption, by our tests."], "values": {"binding_energy_from_the_valence_band_top_eV": 24.32, "binding_energy_shift_eV": 2.72, "initial_state_part_eV": 0.61, "screening_part_eV": 2.11, "counted_from": "the valence band's top", "reference_counted_from": "the Fermi level"}, "structure": {"cell": {"a": 11.329, "b": 5.366, "c": 6.721}, "sites": [["Ta", "4c", 0.0625, 0.25, 0.1684], ["P", "4c", 0.346, 0.25, 0.9724], ["O", "4a", 0, 0, 0], ["O", "4c", 0.215, 0.25, 0.0295], ["O", "4c", 0.4186, 0.25, 0.1647], ["O", "8d", 0.1278, 0.5155, 0.3533]], "relaxed_in": "r²SCAN", "starting_structure": "a calculated one from the Materials Project"}, "ground_state": {"method": "r²SCAN", "program": "our DFT code", "energy_above_hull_meV_per_atom": 0, "magnetic_order": "none"}, "notes_on_the_results": {"notes": ["The remaining notes are on the crystal's structure and ground state.", "The crystal's relaxation began in space group P2_1/m with 28 atoms in the primitive cell, and ended within 0.03 Å of the higher symmetry of space group Pnma."]}, "run_times": {"this_property": ["Our DFT code, r²SCAN DFPT permittivity and Born charges with their ground state (28 atoms, 24 k-points, 192-point k-mesh for the field's response in a reduced basis): 5.1 min on 16 vCPUs (AMD EPYC).", "pydefect, image-charge correction: 2 s on 4 vCPUs (Intel Xeon).", "Its runs, timed or not, include those on its reference."]}}